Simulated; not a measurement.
{"formula": "Li7NbO6", "space_group": "R3", "property": "Pockels effect", "method": {"name": "r²SCAN perturbation theory for χ⁽²⁾, the Raman tensors, the Born charges and the vibrations at Γ, in a clamped cell at 0 K and at low optical frequency", "program": "The DFT code, with our own scripts for combining those by Veithen, Gonze and Ghosez's formula", "known_error": "In our tests on ten bulk crystals with gaps over 1.5 eV in r²SCAN, a main entry was typically 16% from the measured one and 0.6 to 1.3 times it, but three or four times off against films of AlN and GaN, and other entries were rougher."}, "notes": ["r is in Voigt's notation, with x along a and z along c. Symmetry gives the entries that aren't listed, and all change sign in the inverted crystal.", "Each largest value is over all polarisations of the light and directions of the field. The field's sense, which isn't given, is the one that makes r positive, and its parts' signs follow that.", "A field E changes the refractive index n by −n³rE/2.", "The remaining notes are on the crystal's structure and ground state.", "In a wide-gap oxide of Ti, V, Nb, Ta, Mo or W, the gap in r²SCAN is typically 0 to 15% below the measured edge of absorption, by our tests."], "structure": {"cell": {"a": 5.516, "c": 14.576}, "sites": [["Li", "3a", 0, 0, 0], ["Li", "9b", 0.0065, 0.3886, 0.4619], ["Li", "9b", 0.0151, 0.7278, 0.5645], ["Nb", "3a", 0, 0, 0.3477], ["O", "9b", 0.0486, 0.6771, 0.095], ["O", "9b", 0.0549, 0.3531, 0.932]], "relaxed_in": "r²SCAN", "starting_structure": "a calculated one from the Materials Project"}, "values": {"largest_r_pm_per_V": 1.25, "largest_n3r_pm_per_V": 7.69, "largest_n3r_over_the_permittivity_along_the_field_pm_per_V": 0.61, "of_the_largest_r": {"light_polarised": "at θ = 68° from z and φ = −39° from x", "field": "at θ = 84° from z and φ = −10° from x", "electrons_part_pm_per_V": 0.4, "ions_part_pm_per_V": 0.85, "clamped_permittivity_along_the_field": 12.5, "vibrations_that_give_most": [{"frequency_cm-1": 229, "part_pm_per_V": 0.31, "kinetic_energy": "44% on Li, 29% on Nb and 27% on O"}, {"frequency_cm-1": 523, "part_pm_per_V": 0.24, "kinetic_energy": "65% on O and 35% on Li"}, {"frequency_cm-1": 391, "part_pm_per_V": 0.23, "kinetic_energy": "67% on Li and 29% on O"}]}, "r_pm_per_V": {"r22": 1.06, "r33": 0.78, "r51": 0.42, "r41": -0.23, "r11": 0.04, "r13": 0.02}, "electrons_parts_pm_per_V": {"r22": 0.5, "r33": 0.02, "r51": -0.04, "r41": 0.0, "r11": 0.02, "r13": -0.04}, "ions_parts_pm_per_V": {"r22": 0.57, "r33": 0.76, "r51": 0.45, "r41": -0.23, "r11": 0.03, "r13": 0.06}, "refractive_indices_for_light_polarised": {"across c": 1.825, "along c": 1.872}}, "ground_state": {"method": "r²SCAN", "program": "dft", "energy_above_hull_meV_per_atom": 39, "magnetic_order": "none"}, "notes_on_the_results": {"notes": ["The electrons' response keeps r²SCAN's own gap, which is about 4.4 eV on its k-mesh, though a mesh can miss the band edges. The cell is clamped, as above its acoustic resonances, so the part that a piezoelectric strain adds is left out.", "The product n³r is largest for about the same light and field as r.", "The ratio of n³r to the clamped permittivity along the field is largest for about the same light and field as r."]}, "run_times": {"this_property": ["r²SCAN DFPT Raman tensors and χ⁽²⁾ with their ground state (14 atoms, 3×3×3 k-mesh, 5×5×5 k-mesh for the density and further k-points of its own for the field's response): 42 s on 16 vCPUs (AMD EPYC).", "r²SCAN DFPT Γ-point phonons, permittivity and Born charges with their ground state (14 atoms, 4×4×4 k-mesh, further k-points of its own for the field's response): 20 s on 16 vCPUs (AMD EPYC).", "Together these used 17 vCPU-minutes."]}}